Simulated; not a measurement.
{"formula": "Pd12PtAu3", "space_group": "P4/mmm", "property": "magnetic ground state among collinear orders", "method": {"name": "r²SCAN", "program": "dft", "known_error": "On metals with no moment on V to Ni or in an f shell in our tests, it told rightly whether a magnet has a net moment or is an antiferromagnet in 4 of 7, gave moments to 7 of 18 that have no magnetic order, and made weak magnets' moments several times too large. Its competing phases and elements may have used any of our builds. Put on one zero, their energies agreed within 0.13 meV per atom in nine of ten, but about one magnetic run in fifty ended in another state."}, "notes": ["The moments are spins alone, and a site's is that within a sphere whose radius is about 0.4 of its atom's shortest bond.", "A label such as Pd1 counts that element's sites, in the structure's order.", "The values with spin–orbit coupling rest on a further run, with no atom moved and the spins started along c. All the others leave it out.", "The magnetic orders were compared without spin–orbit coupling, which is strong on Pt, and can change which is lowest."], "caution": "Some of these results are doubtful; see the notes after them.", "values": {"magnetic_order": "ferromagnetic", "kind_of_order_is_decided_in_this_method": true, "net_moment_μB_per_formula_unit": 4.37, "magnetisation_T": 0.21, "site_moments_μB": {"Pd1": 0.39, "Pd2": 0.29, "Pd3": 0.28, "Pd4": 0.39, "Pd5": 0.27, "Pt": 0.55, "Au2": 0.04}, "spin_polarisation_at_fermi_level_percent": -56, "with_spin_orbit": {"sizes_of_spin_moments_μB": {"Pd": {"from": 0.18, "to": 0.29}, "Pt": 0.39}, "net_spin_moment_μB_per_formula_unit": 3.05}, "without_it_on_the_same_k_points": {"sizes_of_spin_moments_μB": {"Pd": {"from": 0.22, "to": 0.37}, "Pt": 0.52}, "net_spin_moment_μB_per_formula_unit": 3.82}, "list_of_orders": [{"order": "parallel spins", "energy_meV_per_magnetic_atom": 0}, {"order": "no moments", "energy_meV_per_magnetic_atom": 5.5}]}, "structure": {"cell": {"a": 3.956, "c": 15.786}, "sites": [["Pd", "1a", 0, 0, 0], ["Pd", "1b", 0, 0, 0.5], ["Pd", "2g", 0, 0, 0.2485], ["Pd", "4i", 0, 0.5, 0.1219], ["Pd", "4i", 0, 0.5, 0.3741], ["Pt", "1c", 0.5, 0.5, 0], ["Au", "1d", 0.5, 0.5, 0.5], ["Au", "2h", 0.5, 0.5, 0.2479]], "relaxed_in": "r²SCAN", "starting_structure": "a calculated one from the Alexandria database"}, "ground_state": {"method": "r²SCAN", "program": "dft", "energy_above_hull_meV_per_atom": 4}, "notes_on_the_results": {"notes": ["By their coarse meshes of k-points, the list's energies can be several meV off.", "The polarisation is averaged over about 0.1 eV, and is negative since it favours the minority spin.", "DFT often gives a metal weak moments that the real one lacks, so this one's may not be real.", "This is the lowest state found from 14 collinear starts. The list's distances and energies, per magnetic atom, are from rougher runs with fewer k-points, on the structure relaxed from parallel spins. With the two compared states relaxed and with the full k-points, the best other state lies 9.2 meV per magnetic atom higher. The atoms that count as magnetic here are 2/3 of the Pd and all of the Pt."]}}